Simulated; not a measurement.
{"fragment": "O", "formula": "O", "covered_by": "C2H5*, 5 in the cell, or 4.9 a nm²", "face": "Ru(0001)", "about": "Part of a network of reactions for the thermal atomic layer deposition of Ru on itself. The slab was cut from the crystal at rev-vdW-DF2's lattice (a = 2.711, c = 4.276 Å), and is 6.4 Å thick, with its lowest 50% of atoms held. In rev-vdW-DF2's tests of this slab with Cl, CO and an adatom, a finer k-mesh than the energies' moved an energy of adsorption by up to 0.01 eV (0.5%), a wider cell (where the site was the same) by 0.01 eV (0.6%), and more held layers by 0.07 eV (3.3%), where the percentages are of those energies' mean size.", "method": "Plane-wave PAW DFT in our DFT code. rev-vdW-DF2 made the structures and vibrations, from starts that learned potentials proposed, and r²SCAN+rVV10, optB88-vdW and RPBE are single points on those structures. optB88-vdW is close kin to rev-vdW-DF2, so their agreement shows little. RPBE has no dispersion, so it binds large fragments too weakly, to the slab and to each other. A star marks what is adsorbed. Energies are electronic, with no zero-point energy unless they say so. PET-MAD ran with D3 dispersion. The slab is Ru64, with its lowest 32 atoms held, in a cell of 1.02 nm² by 22.5 Å, with a dipole correction. Its k-mesh is 2×2 shifted for structures and 3×3 shifted for energies, which are extrapolated from a Gaussian smearing of 0.2 eV. Each energy had a search for lower electronic states. rev-vdW-DF2's also tested for a magnet, and the other methods have spin only where it found one. In a bond or a structure the slab's atoms are marked (s) and the layer's (l), and z is from the slab's highest atom under the layer alone. Atoms count as bonded within 1.22 times the sum of their covalent radii plus 0.1 Å, and hollows of different stacking aren't told apart. Wavenumbers are with the slab held still, so by the reduced mass the stretch of a bond to one of its atoms is too low, by up to about half where that atom is much the lighter. The layer is held still too, so the stretch of a heavy atom's bond to one of its light atoms can be several times too low. The layer's copies are spectators, and whatever the equation names is added to them. Every structure has that same count, which stay whole on the slab but are arranged anew, and its energy is taken against the layer alone, as its own search arranged it, which needn't be the lowest way. What is added can squeeze the spectators into the rest of a small cell, which can cost more than on a wide face at this coverage. Only a metal atom that is added, bare or in a complex, may bond to spectators, and not if one of its ligands is their like. Any other bond to one counts as another species, and so as another step. Whether such a layer would form, or last at a process's temperature, isn't tested here.", "the_layer_alone_in_rev-vdW-DF2": {"copies_by_their_bonds": {"C to 3 Ru; H to 1 Ru": 2, "C to 2 Ru": 1, "C to 3 Ru; H to 1 Ru (×2)": 1, "C to 1 Ru": 1}}, "known_errors": ["Against 9 binding energies of H, O and small molecules on Ru, Rh and Ir, derived from measurements, the mean absolute error was 0.33 eV (29% of the mean size) in rev-vdW-DF2, 0.49 (43%) in r²SCAN+rVV10, 0.33 (29%) in optB88-vdW and 0.29 (25%) in RPBE. In rev-vdW-DF2, all of them were too strong. RPBE's error is mostly that of NH₃ and two alkanes, which it binds too weakly or not at all. In rev-vdW-DF2, 7 differences between them of over 0.2 eV (0.61 on average) were 25% off, and 100% had the right sign. So rev-vdW-DF2 missed our pass mark (0.2 eV and 25%, with differences under 50% off and 85% right in sign). Trends between faces are barely tested. No measured case had a halogen, a precursor or a large ligand, or was on Mo or a compound.", "That check is of clean faces. Among spectators only two values were checked, water's binding among O on Ru and CO's barrier to burning among O on Rh (with 0.44 of a layer, against the measured 0.5), and the mean absolute error was 0.18 eV (20% of the mean size) in rev-vdW-DF2, 0.33 (37%) in r²SCAN+rVV10, 0.18 (21%) in optB88-vdW and 0.27 (30%) in RPBE. These are too few for a pass.", "A lower arrangement may exist. A fragment that is no step's reactant has seldom had such a start.", "Of 161 random states and tops on covered faces, a search twice as long from another seed found one lower by over 0.1 eV for 29 (18%), by 1.12 eV at most, and only a higher one for 25. It found one for 1 of the 2 that had none.", "In 14 random cases with no spin in the narrower cells, VASP's r²SCAN+rVV10 gave the saddles' heights over their two ends within 0.008 eV of this program's on average (1.0% of their mean size), and 0.04 eV at worst."], "search": "The learned potential PET-MAD relaxed 72 starts, and then 32 changes to the lowest. Some were set aside, as a spectator broke up (15 starts). Another learned potential relaxed the lowest again. DFT relaxed 5 of the proposed structures.", "reaction": "H2O(g) → O* + H2(g)", "its_energy_eV": {"covered": {"rev-vdW-DF2": -0.7, "r²SCAN+rVV10": -0.78, "optB88-vdW": -0.77, "RPBE": -0.12, "range": "0.66 eV, 111% of their mean size (0.08 eV without RPBE)", "signs": "agree"}, "clean": {"rev-vdW-DF2": -0.63, "r²SCAN+rVV10": -0.72, "optB88-vdW": -0.68, "RPBE": -0.18}}, "rise_from_the_clean_face_eV": {"rev-vdW-DF2": -0.07, "r²SCAN+rVV10": -0.06, "optB88-vdW": -0.09, "RPBE": 0.06, "range": "0.15 eV, of values near zero (0.03 eV without RPBE)", "signs": "differ, but only by RPBE's"}, "in_rev-vdW-DF2": {"bonded": "O to 3 Ru", "bonded_on_the_clean_face": "O to 3 Ru", "bonds_to_the_slab_Å": {"O1–Ru(s)": [1.98, 2.02, 2.02]}, "bader_charge_e": -0.87, "work_function_eV": {"the_layer_alone": 3.69, "with_it": 3.81}, "wavenumbers_cm-1": "388 417 487", "to_the_nearest_spectators_Å": ["O1–H(l) 2.36", "O1–H(l) 2.79", "O1–C(l) 2.98"], "structure_Å": "O1 0.00 0.00 1.19; Ru(s) -1.48 -0.82 0.09; Ru(s) -0.04 1.57 -0.01; Ru(s) 1.41 -0.87 0.04; H(l) -1.41 0.62 2.98; H(l) -0.25 -2.45 2.52; C(l) 2.13 -0.92 3.05"}, "run_times": ["a search for a fragment's layers with the learned potential PET-MAD (141 atoms): 2,943 s on 16 vCPUs (AMD EPYC).", "anneals by molecular dynamics, and relaxations with a learned potential, and not DFT (99 atoms): 108 s on one shared H100.", "relaxations with a learned potential, and not DFT, 2 runs (99 to 100 atoms): 2 s each on one shared H100.", "rev-vdW-DF2 relaxation of a slab in our DFT code, 10 runs (99 to 100 atoms): 65 to 169 s each on 16 vCPUs (AMD EPYC, Intel Xeon).", "rev-vdW-DF2 single point on a slab in our DFT code, with a search for lower electronic states, 4 runs (99 to 100 atoms): 37 to 326 s each on 16 vCPUs (AMD EPYC, Intel Xeon).", "a search for a fragment's poses with the learned potential PET-MAD (65 atoms): 27 s on 16 vCPUs (AMD EPYC).", "a search for a fragment's poses among spectators with the learned potential PET-MAD (100 atoms): 539 s on 16 vCPUs (Intel Xeon).", "r²SCAN+rVV10 single point on a slab in our DFT code, with a search for lower electronic states, 2 runs (99 to 100 atoms): 126 to 306 s each on 16 vCPUs (AMD EPYC, Intel Xeon).", "optB88-vdW single point on a slab in our DFT code, with a search for lower electronic states, 2 runs (99 to 100 atoms): 96 to 135 s each on 16 vCPUs (Intel Xeon).", "RPBE single point on a slab in our DFT code, with a search for lower electronic states, 2 runs (99 to 100 atoms): 62 to 75 s each on 16 vCPUs (Intel Xeon).", "rev-vdW-DF2 force constants of an adsorbate by finite differences in our DFT code (100 atoms): 81 s on 16 vCPUs (AMD EPYC)."]}